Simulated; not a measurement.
{"formula": "SrC2O2N2", "space_group": "R3c", "property": "point defect", "of": {"defect": "S on N's site", "site": ["N", "18b", 0.023, 0.1247, 0.6405]}, "method": {"name": "r²SCAN supercell at one k-point, searched from several starting structures in PBEsol, relaxed in VASP, given its energies by single points in our DFT code, corrected for its size, and set against HSE06's band edges", "program": "VASP 6.6.1 for the supercells' structures, with our DFT code for their energies, our DFT code for the band edges and the permittivity, and pydefect 0.10.1 for the correction", "known_error": "Twenty donors' levels were 0.15 eV from measured ones on average, but the seven deeper than 0.1 eV were 0.4 off and the worst 1.4; formation energies were 0.5 eV off for Schottky and Frenkel pairs, nearly all in halides, and a like calculation of neutral oxygen vacancies was 0.8 eV off. All those tests but the oxygen vacancies' had VASP's energies for the supercells, and not our DFT code's. The cells weren't relaxed again in our DFT code, which would usually change the energies only slightly. A capture's relaxation and emission peak are more sensitive to that."}, "notes": ["Charges from +1 to −1 were calculated, in a supercell of 84 atoms whose images lie 10.8 Å apart. There, at one mean-value k-point, away from Γ, VASP relaxed eleven defect structures with PBEsol, and then, with r²SCAN, the best at each charge that the defect held. A relaxation stops, often at its first step in the second functional, once it is predicted to gain under 4 meV more in the first or 8 meV in the second, and that gain is counted. One that runs out of steps may have up to 50 meV left. The size correction (after Kumagai and Oba) uses a static permittivity of 8.8 to 8.9 by axis. Of two sites it is on the one that is lowest at a charge of +1, by 0.11 eV in PBEsol. Its other charges were started only there, and on another site its levels may differ.", "The remaining notes are on the crystal's structure and ground state.", "The gap in r²SCAN is typically 20 to 30% too narrow, by our tests."], "caution": "Some of these results are doubtful; see the notes after them.", "structure": {"cell": {"a": 11.914, "c": 12.56}, "sites": [["Sr", "18b", 0.0049, 0.3573, 0], ["C", "18b", 0.1204, 0.022, 0.1416], ["C", "18b", 0.1263, 0.0423, 0.8811], ["O", "18b", 0.141, 0.4278, 0.8132], ["O", "18b", 0.1704, 0.4175, 0.5421], ["N", "18b", 0.023, 0.1247, 0.6405], ["N", "18b", 0.0442, 0.1306, 0.3827]], "relaxed_in": "r²SCAN", "starting_structure": "a measured one from the Crystallography Open Database"}, "values": {"host_band_gap_eV": 5.38, "stable_charges": [1, 0, -1], "transition_levels": [{"charges": "+1/0", "above_valence_band_eV": 3.77, "below_conduction_band_eV": 1.61}, {"charges": "0/-1", "above_valence_band_eV": 4.96, "below_conduction_band_eV": 0.42}], "formation_energy_with_fermi_level_at_valence_band_top_eV": {"+1": 0.41, "0": 4.18, "-1": 9.14}, "formation_energy_with_fermi_level_in_mid_gap_eV": 3.1, "growth_for_these_energies": {"chemical_potentials_from_elements_at_0_K_eV": {"S": -1.07, "N": -0.04}, "in_equilibrium_with": ["elemental C", "solid SrCN₂ from the Materials Project", "solid SrCO₃ from the Materials Project", "solid SrS from the Materials Project"]}, "unpaired_electrons": {"+1": 0, "0": 1, "-1": 0}, "capture_of_a_carrier": {"charge_before": 0, "captures": "hole", "zero_phonon_line_eV": 3.77, "relaxation_energy_eV": null, "mean_phonon_energy_meV": null, "huang_rhys_factor": null, "classical_barrier_to_nonradiative_capture_eV": null, "emission_peak_if_radiative_eV": null, "emission_width_at_300_K_eV": null}}, "ground_state": {"method": "r²SCAN", "program": "our DFT code", "energy_above_hull_meV_per_atom": 0, "magnetic_order": "none"}, "notes_on_the_results": {"notes": ["Aligned by the mean electrostatic potential, HSE06's valence-band top lies 0.54 eV below r²SCAN's, and its conduction-band bottom 0.39 eV above r²SCAN's, whose gap is 4.45 eV with the supercell's settings. Unless it is said below, a deep level stays put while those edges move, so its depth changes by that edge's shift.", "The formation energies and levels are from single points in our DFT code with r²SCAN, at the same k-point, on the structures that VASP relaxed: the perfect cell's and the defect's at charges of +1, 0 and −1. The elements' energies are our DFT code's too, as the chemical potentials are. The structures, the spins, the orbitals that decide which states count and the relaxation that follows a capture are VASP's. So are r²SCAN's own gap and band edges above, and the energy by which the perfect crystal traps a carrier, which therefore compares only roughly with the energies here.", "At a charge of +1, it has 2 C at 1.76 Å, where N had 2 C at 1.35 Å, and lies 0.4 Å off the site. At a charge of 0, with one unpaired electron and 58% of the atoms' spin on three C, it has 2 C at 1.78 Å, where N had 2 C at 1.35 Å, and lies 0.5 Å off the site. At a charge of −1, it has 2 C at 1.79 Å, where N had 2 C at 1.35 Å, and lies 0.6 Å off the site.", "By these energies the crystal can't form from N₂ and O₂ at 1000 K and 1 bar (−1.03 eV for N and −1.10 eV for O), so the growth that needs the least of those gases is taken, whether or not it is the best.", "At a charge of 0 the defect can capture a hole from the valence-band top, which frees 3.77 eV. The energy that the atoms then give to phonons is too sensitive to the small forces that were left on the initial structure, so it isn't given, and nor is what follows from it. Any error in HSE06's gap passes into these energies. The hole is taken from its band's edge, though by this method it first traps itself in this crystal, by 0.55 eV, which would lower the zero-phonon line by as much.", "The supercell's shape and volume were held, and the strain around this S reaches its images, so the formation energies may be too high or too low.", "By this method, the last electron at a charge of −1 is bound hardly more deeply, if at all, than one that traps itself in the perfect crystal, which gains 0.60 eV with its self-interaction avoided. So it may belong or pass to the host, and that charge may not be stable. Only the nearest neighbours are listed, so longer bonds may be left out. HSE06 often makes so wide a gap too narrow, by a few tenths of an eV or, in the widest, by over 2 eV, so levels may lie further from one edge or both than is given, and one just inside the true gap may be missed. The edges' error also passes into the formation energies of charged states, and of those with a shallow or localised carrier."]}, "run_times": {"this_property": ["Our DFT code, r²SCAN single point (42 atoms, 3×3×3 k-mesh): 23 s on 4 vCPUs (Intel Xeon 6975P-C).", "Our DFT code, HSE06 single point with band energies (42 atoms, 3×3×3 k-mesh, bands at 1 k-point): 2.4 min on 16 vCPUs (AMD EPYC).", "Our DFT code, r²SCAN single point with band energies (42 atoms, 54 k-points, bands at 4 k-points): 15 s on 16 vCPUs (AMD EPYC).", "Our DFT code, r²SCAN DFPT Γ-point phonons, permittivity and Born charges with their ground state (42 atoms, 3×3×3 k-mesh, further k-points of its own for the field's response): 3.0 min on 16 vCPUs (AMD EPYC).", "pydefect, finite-size charge corrections, 12 runs: 2 to 3 s each on 4 vCPUs, summing to 28 s.", "Our DFT code, r²SCAN single point, 4 runs (84 atoms, 1 k-point): from 49 s (charged cell) to 2.1 min (spin-polarised) on 4 vCPUs (Intel Xeon), summing to 5.0 min.", "Its runs, timed or not, include those on the perfect crystal, and any on an element, but not those behind its hull of competing phases."]}}